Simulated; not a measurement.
{"series": "Permittivity and gap: Ruddlesden–Popper Ba₄Zr₃O₁₀, as a (001) film under biaxial strain", "what_changes": "the strain", "about": "These values are gathered from the members' own records, and the series may have further members that aren't given here. A pair of members is compared in the methods that have both. The methods disagree on it if two put it in opposite orders, each by more than any stated margin, and it's otherwise too close to tell if one is within that margin. Signs are counted likewise. A percentage is null where the mean size is within the margin. Agreement between methods doesn't show that they're right.", "quantities": [{"quantity": "1000 over the static permittivity normal to the film", "methods_and_checks": ["DFT in VASP at 0 K, in small ordered cells, from structures that the learned potential PET-MAD proposed. Each functional has its own relaxations. A ferroelectric cell's permittivity is that of one frozen domain. So a dopant or strain that makes it more polar can lower it here, and yet raise it at room temperature, by bringing the Curie point nearer. No such permittivity has a check against measurements. Of the checks against measurements that bear on such cells, r²SCAN+rVV10 passed 2 and missed 1, as the members' records say."], "members": [{"member": "−2%", "note": "Its own record lists a doubt.", "r²SCAN+rVV10": 32.8, "PBEsol": 31.8, "LDA": 34.5}, {"member": "0%", "note": "Its own record lists a doubt.", "r²SCAN+rVV10": 36.4, "PBEsol": 33.0, "LDA": 35.5}, {"member": "+2%", "note": "Its own record lists a doubt.", "r²SCAN+rVV10": 41.4, "PBEsol": 38.4, "LDA": 41.1}], "agreement": {"margin": 0.5, "all methods": {"on_each_member's_sign": {"agree": 3, "disagree": 0}, "on_each_pair's_order": {"agree": 3, "disagree": 0}}, "PBEsol against r²SCAN+rVV10": {"on_each_member's_sign": {"agree": 3, "disagree": 0}, "on_each_pair's_order": {"agree": 3, "disagree": 0}, "mean_difference": -2.47, "mean_absolute_difference_as_percent_of_the_mean_size": 6.7, "mean_absolute_difference_in_changes_between_members_as_percent_of_their_mean_size": 27.9}, "LDA against r²SCAN+rVV10": {"on_each_member's_sign": {"agree": 3, "disagree": 0}, "on_each_pair's_order": {"agree": 3, "disagree": 0}, "mean_difference": 0.167, "mean_absolute_difference_as_percent_of_the_mean_size": 2.6, "mean_absolute_difference_in_changes_between_members_as_percent_of_their_mean_size": 30.2}}}, {"quantity": "1000 over the mean static permittivity", "methods_and_checks": ["DFT in VASP at 0 K, in small ordered cells, from structures that the learned potential PET-MAD proposed. Each functional has its own relaxations. A ferroelectric cell's permittivity is that of one frozen domain. So a dopant or strain that makes it more polar can lower it here, and yet raise it at room temperature, by bringing the Curie point nearer. No such permittivity has a check against measurements. Of the checks against measurements that bear on such cells, r²SCAN+rVV10 passed 2 and missed 1, as the members' records say."], "members": [{"member": "−2%", "note": "Its own record lists a doubt.", "r²SCAN+rVV10": 31.8, "PBEsol": 27.8, "LDA": 29.9}, {"member": "0%", "note": "Its own record lists a doubt.", "r²SCAN+rVV10": 25.7, "PBEsol": 21.9, "LDA": 24.1}, {"member": "+2%", "note": "Its own record lists a doubt.", "r²SCAN+rVV10": 15.2, "PBEsol": 9.8, "LDA": 11.6}], "agreement": {"margin": 0.4, "all methods": {"on_each_member's_sign": {"agree": 3, "disagree": 0}, "on_each_pair's_order": {"agree": 3, "disagree": 0}}, "PBEsol against r²SCAN+rVV10": {"on_each_member's_sign": {"agree": 3, "disagree": 0}, "on_each_pair's_order": {"agree": 3, "disagree": 0}, "mean_difference": -4.4, "mean_absolute_difference_as_percent_of_the_mean_size": 18.2, "mean_absolute_difference_in_changes_between_members_as_percent_of_their_mean_size": 9.6}, "LDA against r²SCAN+rVV10": {"on_each_member's_sign": {"agree": 3, "disagree": 0}, "on_each_pair's_order": {"agree": 3, "disagree": 0}, "mean_difference": -2.37, "mean_absolute_difference_as_percent_of_the_mean_size": 9.8, "mean_absolute_difference_in_changes_between_members_as_percent_of_their_mean_size": 12.0}}}, {"quantity": "the permittivity between fields of ±1 MV/cm normal to the film", "methods_and_checks": ["DFT in VASP at 0 K, in small ordered cells, from structures that the learned potential PET-MAD proposed. Each functional has its own relaxations. For such cells it has no check against measurements."], "members": [{"member": "−2%", "note": "Its own record lists a doubt.", "r²SCAN+rVV10": 30.5, "PBEsol": 31.5, "LDA": 28.9}, {"member": "0%", "note": "Its own record lists a doubt.", "r²SCAN+rVV10": 27.5, "PBEsol": 30.2, "LDA": 28.1}, {"member": "+2%", "note": "Its own record lists a doubt.", "r²SCAN+rVV10": 24.2, "PBEsol": 26.1, "LDA": 24.4}], "agreement": {"margin": 0.9, "all methods": {"on_each_member's_sign": {"agree": 3, "disagree": 0}, "on_each_pair's_order": {"agree": 2, "disagree": 0, "too_close_to_tell": 1}}, "PBEsol against r²SCAN+rVV10": {"on_each_member's_sign": {"agree": 3, "disagree": 0}, "on_each_pair's_order": {"agree": 3, "disagree": 0}, "mean_difference": 1.87, "mean_absolute_difference_as_percent_of_the_mean_size": 6.8, "mean_absolute_difference_in_changes_between_members_as_percent_of_their_mean_size": 27.0}, "LDA against r²SCAN+rVV10": {"on_each_member's_sign": {"agree": 3, "disagree": 0}, "on_each_pair's_order": {"agree": 2, "disagree": 0, "too_close_to_tell": 1}, "mean_difference": -0.267, "mean_absolute_difference_as_percent_of_the_mean_size": 2.9, "mean_absolute_difference_in_changes_between_members_as_percent_of_their_mean_size": 34.9}}}, {"quantity": "the gap, in eV", "methods_and_checks": ["DFT in VASP at 0 K, in small ordered cells, from structures that the learned potential PET-MAD proposed. Each functional has its own relaxations, but for the hybrids and any G₀W₀, which are on the r²SCAN+rVV10 structures. Of the checks against measurements that bear on such cells, HSE06 passed 1 and missed none, as the members' records say."], "members": [{"member": "−2%", "note": "Its own record lists a doubt.", "r²SCAN+rVV10": 4.01, "PBEsol": 3.51, "LDA": 3.54, "HSE06": 5.03, "dielectric-dependent hybrid": 5.4}, {"member": "0%", "note": "Its own record lists a doubt.", "r²SCAN+rVV10": 3.72, "PBEsol": 3.2, "LDA": 3.22, "HSE06": 4.72, "dielectric-dependent hybrid": 5.1}, {"member": "+2%", "note": "Its own record lists a doubt.", "r²SCAN+rVV10": 3.56, "PBEsol": 3.04, "LDA": 3.05, "HSE06": 4.56, "dielectric-dependent hybrid": 4.95}], "agreement": {"margin": 0.02, "all methods": {"on_each_member's_sign": {"agree": 3, "disagree": 0}, "on_each_pair's_order": {"agree": 3, "disagree": 0}}, "PBEsol against r²SCAN+rVV10": {"on_each_member's_sign": {"agree": 3, "disagree": 0}, "on_each_pair's_order": {"agree": 3, "disagree": 0}, "mean_difference": -0.513, "mean_absolute_difference_as_percent_of_the_mean_size": 13.6, "mean_absolute_difference_in_changes_between_members_as_percent_of_their_mean_size": 4.4}, "LDA against r²SCAN+rVV10": {"on_each_member's_sign": {"agree": 3, "disagree": 0}, "on_each_pair's_order": {"agree": 3, "disagree": 0}, "mean_difference": -0.493, "mean_absolute_difference_as_percent_of_the_mean_size": 13.1, "mean_absolute_difference_in_changes_between_members_as_percent_of_their_mean_size": 8.9}, "HSE06 against r²SCAN+rVV10": {"on_each_member's_sign": {"agree": 3, "disagree": 0}, "on_each_pair's_order": {"agree": 3, "disagree": 0}, "mean_difference": 1.01, "mean_absolute_difference_as_percent_of_the_mean_size": 26.7, "mean_absolute_difference_in_changes_between_members_as_percent_of_their_mean_size": 4.4}, "dielectric-dependent hybrid against r²SCAN+rVV10": {"on_each_member's_sign": {"agree": 3, "disagree": 0}, "on_each_pair's_order": {"agree": 3, "disagree": 0}, "mean_difference": 1.39, "mean_absolute_difference_as_percent_of_the_mean_size": 36.8, "mean_absolute_difference_in_changes_between_members_as_percent_of_their_mean_size": 2.2}}}]}